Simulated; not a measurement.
{"formula": "BaTiO3", "space_group": "C222_1", "property": "spin–orbit splittings at the band edges", "method": {"name": "r²SCAN with spin–orbit coupling", "program": "dft", "known_error": "In our tests on 11 semiconductors with no atom heavier than tellurium, r²SCAN's split-off energies were typically 5% under the measured ones (in Carrier and Wei, arXiv:cond-mat/0403409), while its gaps are usually too narrow, and its spin splittings have had only one test against measurement (Sakano et al., arXiv:1205.3005)."}, "notes": ["The bands, and so the gap, were made self-consistent with spin–orbit coupling, with no atom moved.", "The remaining notes are on the crystal's structure and ground state.", "The crystal lies 6 meV per atom above another structure of this formula, a measured one (COD 9016624) in space group R3m.", "A real form can lie above another if it is made at high pressure or temperature. DFT can also misrank two forms, as r²SCAN puts rutile above anatase, and hcp Co above bcc.", "The gap in r²SCAN is typically 20 to 30% too narrow, by our tests."], "structure": {"cell": {"a": 5.764, "b": 9.914, "c": 13.987}, "sites": [["Ba", "4b", 0, 0.0009, 0.25], ["Ba", "8c", 0.0146, 0.3343, 0.0966], ["Ti", "4a", 0.0271, 0, 0], ["Ti", "8c", 0.0237, 0.3314, 0.8461], ["O", "4b", 0, 0.5208, 0.25], ["O", "8c", 0.0004, 0.1644, 0.9196], ["O", "8c", 0.2244, 0.2557, 0.7532], ["O", "8c", 0.2473, 0.0822, 0.0806], ["O", "8c", 0.2489, 0.0844, 0.4191]], "relaxed_in": "r²SCAN", "starting_structure": "a calculated one from the Materials Project"}, "values": {"r²SCAN_gap_without_the_coupling_eV": 2.51, "r²SCAN_gap_with_the_coupling_eV": 2.51, "valence_top_at": "Γ", "conduction_bottom_at": "Γ", "valence_spin_splitting_meV": 0, "valence_spin_splitting_coefficient_α_eV_Å": "under 0.05", "conduction_spin_splitting_meV": 0, "conduction_spin_splitting_coefficient_α_eV_Å": "under 0.05"}, "measured": ["Measured on BaTiO3 (perovskite, P4mm): band gap 3.22 eV.", "Measured on BaTiO3 (tetragonal perovskite): band gap 3.2 eV (approximate value).", "Measured on BaTiO3 (tetragonal, P4mm): band gap 3.2 eV."], "ground_state": {"method": "r²SCAN", "program": "dft", "energy_above_hull_meV_per_atom": 6, "magnetic_order": "none"}, "notes_on_the_results": {"notes": ["Without the coupling, neither edge is a threefold level that lies clear of the other bands, so no split-off energy is given.", "Spins at the valence edge: the band's two branches lie within 1 meV of each other. Near Γ they have no splitting that is linear in k, or one with a coefficient under 0.05 eV Å.", "Spins at the conduction edge: the band's two branches lie within 1 meV of each other. Near Γ they have no splitting that is linear in k, or one with a coefficient under 0.05 eV Å."]}, "run_times": {"this_property": ["r²SCAN+SOC single point with band energies (30 atoms, 24 k-points, with a search for the band edges over many further k-points): 1.9 min on 16 vCPUs (AMD EPYC)."]}}